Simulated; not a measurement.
{"formula": "MgZnSe2", "space_group": "I-42d", "property": "point defect", "of": {"defect": "Al on Mg's site"}, "method": {"name": "r²SCAN+rVV10 supercell at one k-point, searched from several starting structures in PBEsol, corrected for its size, and set against HSE06's band edges", "program": "VASP 6.6.1, with our DFT code for the band edges and the permittivity, and pydefect 0.10.1 for the correction", "known_error": "Twenty donors' levels were 0.15 eV from measured ones on average, but the seven deeper than 0.1 eV were 0.4 off and the worst 1.4; formation energies were 0.5 eV off for Schottky and Frenkel pairs, nearly all in halides, and a like calculation of neutral oxygen vacancies was 0.8 eV off."}, "notes": ["Charges from +1 to −1 were calculated, in a supercell of 48 atoms whose images lie 10.8 Å apart. There, at one mean-value k-point, away from Γ, VASP relaxed eleven defect structures with PBEsol, and then, with r²SCAN+rVV10, the best at each charge that the defect held. A relaxation stops, often at its first step in the second functional, once it is predicted to gain under 4 meV more in the first or 8 meV in the second, and that gain is counted. One that runs out of steps may have up to 50 meV left. The size correction (after Kumagai and Oba) uses a static permittivity of 7.8 to 7.9 by axis.", "The remaining notes are on the crystal's structure and ground state.", "The gap in r²SCAN+rVV10 is typically 20 to 30% too narrow, by our tests."], "caution": "Some of these results are doubtful; see the notes after them.", "structure": {"cell": {"a": 5.8, "c": 11.514}, "sites": [["Mg", "4a", 0, 0, 0], ["Zn", "4b", 0, 0, 0.5], ["Se", "8d", 0.2657, 0.25, 0.125]], "relaxed_in": "r²SCAN+rVV10", "starting_structure": "a calculated one from the Alexandria database"}, "values": {"host_band_gap_eV": 3.06, "stable_charges": [1, 0], "transition_levels": [{"charges": "+1/0", "above_valence_band_eV": 3.02, "below_conduction_band_eV": 0.04, "kind": "shallow donor"}], "formation_energy_with_fermi_level_at_valence_band_top_eV": {"+1": -1.86, "0": 1.16, "-1": 4.74}, "formation_energy_with_fermi_level_in_mid_gap_eV": -0.33, "growth_for_these_energies": {"favours_the_defect": "most", "chemical_potentials_from_elements_at_0_K_eV": {"Al": -0.1, "Mg": -1.29}, "in_equilibrium_with": ["the phases into which the crystal would decompose, in its place", "elemental Zn", "solid ZnAl₂Se₄ from the Materials Project"]}}, "ground_state": {"method": "r²SCAN+rVV10", "program": "our DFT code", "energy_above_hull_meV_per_atom": 25, "magnetic_order": "none"}, "notes_on_the_results": {"notes": ["Aligned by the mean electrostatic potential, HSE06's valence-band top lies 0.34 eV below r²SCAN+rVV10's, and its conduction-band bottom 0.15 eV above r²SCAN+rVV10's, whose gap is 2.57 eV with the supercell's settings. Unless it is said below, a deep level stays put while those edges move, so its depth changes by that edge's shift.", "The level (+1/0) is shallow: no deeper state of its electron was found by a search that began in PBEsol, and a hydrogen-like model with a calculated band mass of 0.18 free-electron masses binds it by roughly 0.04 eV. No negative state was found to be stable in the gap (though the crossing (+1/−1) lies only 0.24 eV inside the conduction band).", "At a charge of +1, it has 4 Se at 2.42 Å, where Mg had 4 Se at 2.56 Å.", "At a charge of −1 it or the atoms near it can rearrange, but the best such structure that was found misses being stable by 0.52 eV where it comes nearest: it has 3 Se at 2.52 to 2.59 Å, 1 Mg at 2.83 Å and 2 Zn at 2.96 to 3.01 Å, where Mg had 4 Se at 2.56 Å (of which 1 Se is now 3.75 Å away), and lies 1.4 Å off the site.", "These energies put the crystal 25 meV per atom above its competing phases of other formulas, which is within the functional's error, so it is taken as level with them, which narrows the chemical potentials' range or fixes them.", "With the Fermi level less than 1.86 eV above the valence-band top its energy is below zero, so it would form until it had pushed the Fermi level back.", "Only the nearest neighbours are listed, so longer bonds may be left out. HSE06 often makes so wide a gap too narrow, by a few tenths of an eV or, in the widest, by over 2 eV, so levels may lie further from one edge or both than is given, and one just inside the true gap may be missed. The edges' error also passes into the formation energies of charged states, and of those with a shallow or localised carrier.", "Another form of this crystal is 1 meV per atom lower, so this one may be unstable to a distortion that this supercell can't hold."]}, "run_times": {"this_property": ["Our DFT code, r²SCAN single point, 2 runs (8 atoms): 7 s (75 k-points) and 12 s (200 k-points) on 4 vCPUs (AMD EPYC).", "Our DFT code, r²SCAN single point with band energies, 3 runs (8 atoms): from 9 s (75 k-points, bands at 3 k-points) to 16 s (75 k-points, bands at 49 k-points) on 4 vCPUs (AMD EPYC), summing to 34 s.", "Our DFT code, HSE06 single point (8 atoms, 75 k-points): 32 s on 16 vCPUs (AMD EPYC).", "Our DFT code, r²SCAN DFPT Γ-point phonons, permittivity and Born charges with their ground state (8 atoms, 75 k-points, further k-points of its own for the field's response): 28 s on 16 vCPUs (AMD EPYC).", "pydefect, finite-size charge corrections, 13 runs: 3 to 5 s each on 4 vCPUs, summing to 46 s.", "Its runs, timed or not, include those on the perfect crystal, and any on an element, but not those behind its hull of competing phases."]}}